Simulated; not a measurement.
{"formula": "KTl2GaI4", "space_group": "P2/m", "property": "orbital make-up of the electronic states", "method": {"name": "r²SCAN+rVV10, with Löwdin's projections of the states", "program": "our DFT code", "known_error": "In our tests on 61 crystals, our DFT code and VASP agreed within 0.05 eV on a centre and 1 point on a share nine times in ten, but another choice of orbitals often changes a share by 10 to 60% of itself, and typically moves a centre by 0.1 eV, or by 0.3 for an early metal's d and 0.7 for a metal's p."}, "notes": ["Our DFT code projects the states on free atoms' orbitals, made orthogonal by Löwdin's method, and our own script averages over energy, so counts and shares are approximate.", "A shell's centre is the mean energy of the middle 80% of its filled states, over all its element's atoms, and its marks are the means around their 10% and 90% points. Its count includes its share of the bonds, so a formally empty shell has one too.", "Energies are from the valence-band top, and states are counted down to −17 eV. A shell may have gaps between its marks, so its centre is a mean and needn't be a level. Weight in a distant band can pull a mark far out, and the centre too.", "The shares of the highest filled and the lowest empty state are means over any states that are degenerate with them. Those within 0.3 eV can differ, since a flatter band nearby can outweigh that state.", "The rest of the states lies in shells that aren't named, such as most elements' outer s, or in no orbital, as between the atoms. Most metals' empty p shells aren't projected on, so their neighbours' counts and shares take in part of that weight.", "These states are calculated without spin–orbit coupling, which would split I 5p and Tl 6p.", "The remaining notes are on the crystal's structure and ground state.", "Without spin–orbit coupling, the gap in r²SCAN+rVV10 of a halide of Tl or Pb is typically about 10% too narrow.", "With spin–orbit coupling a gap in r²SCAN+rVV10 is usually too narrow, so it needn't be nearer the real one than the gap without."], "values": {"filled_shells": {"K 3p": {"electrons_per_atom": 6.0, "centre_eV": -13.44, "lower_mark_eV": -13.5, "upper_mark_eV": -13.2}, "Tl 6s": {"electrons_per_atom": 2.0, "centre_eV": -4.42, "lower_mark_eV": -5.3, "upper_mark_eV": -0.9}, "Tl 6p": {"electrons_per_atom": 0.9, "centre_eV": null, "lower_mark_eV": null, "upper_mark_eV": -1.5}, "Ga 4s": {"electrons_per_atom": 2.0, "centre_eV": -3.61, "lower_mark_eV": -5.1, "upper_mark_eV": -0.5}, "Ga 4p": {"electrons_per_atom": 1.0, "centre_eV": null, "lower_mark_eV": null, "upper_mark_eV": -1.5}, "I 5p": {"electrons_per_atom": 5.3, "centre_eV": -1.92, "lower_mark_eV": -3.5, "upper_mark_eV": -0.9}}, "shares_within_0.3_eV_of_the_valence_band_top_percent": {"I 5p": 60, "Ga 4s": 24, "Tl 6s": 11, "Tl 6p": 3, "Ga 4p": 1, "the rest": 1}, "shares_within_0.3_eV_of_the_conduction_band_bottom_percent": {"Tl 6p": 46, "Ga 4p": 36, "I 5p": 3, "the rest": 14}, "shares_of_the_highest_filled_state_percent": {"I 5p": 62, "Ga 4s": 25, "Tl 6s": 13, "the rest": 1}, "shares_of_the_lowest_empty_state_percent": {"Tl 6p": 51, "Ga 4p": 33, "I 5p": 1, "the rest": 15}}, "structure": {"cell": {"a": 8.396, "b": 4.831, "c": 8.44, "beta": 109.22}, "sites": [["K", "1a", 0, 0, 0], ["Tl", "1f", 0, 0.5, 0.5], ["Tl", "1g", 0.5, 0, 0.5], ["Ga", "1e", 0.5, 0.5, 0], ["I", "2m", 0.262, 0, 0.7638], ["I", "2n", 0.2551, 0.5, 0.2415]], "relaxed_in": "r²SCAN+rVV10", "starting_structure": "a calculated one from the Alexandria database"}, "ground_state": {"method": "r²SCAN+rVV10", "program": "our DFT code", "energy_above_hull_meV_per_atom": 66, "magnetic_order": "none"}, "notes_on_the_results": {"notes": ["Part of Tl 6p lies far down, among the s bands, which pull its lower mark down to −12.2 eV, and can pull its centre too, which comes out at −3.69 eV, so neither is given as a value.", "Part of Ga 4p lies far down, among the s bands, which pull its lower mark down to −12.1 eV, and can pull its centre too, which comes out at −3.41 eV, so neither is given as a value.", "The highest energy at which K 3p holds most of the states is −13.37 eV, and the next band begins 0.90 eV above that."]}, "run_times": {"this_property": ["Our DFT code, r²SCAN+rVV10 single point with density of states (8 atoms, 80 k-points, 588-point k-mesh for the density of states): 46 s on 16 vCPUs (Intel Xeon)."]}}